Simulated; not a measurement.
{"series": "As in place of Sb at the dislocations of AlSb", "what_changes": "the dislocation", "about": "These values are gathered from the members' own records, and the series may have further members that aren't given here. A pair of members is compared in the methods that have both. The methods disagree on it if two put it in opposite orders, each by more than any stated margin, and it's otherwise too close to tell if one is within that margin. Signs are counted likewise. A percentage is null where the mean size is within the margin. Agreement between methods doesn't show that they're right.", "quantities": [{"quantity": "the binding energy at the best place found, with the Fermi level at mid-gap unless a note says otherwise, in eV (positive for attraction)", "methods_and_checks": ["Plane-wave PAW DFT, on periodic arrays of dislocations 1 to 4 nm apart. r²SCAN relaxed the structures, and the other methods are single points. This kind of calculation missed its small check against measurements. In Si, r²SCAN binds neutral O 44% and neutral B 90% more strongly than measured, and neutral Au 53% more weakly, though measurements average over sites. A weaker check of sites, mostly against images of nitride alloys, passed with 9 of 10: in eight cases in GaN, AlN and diamond (four from one experiment) r²SCAN puts the solute on the observed side of the core, as its size alone would, and in GaN it picks the dislocation that gathers more Al, but not the one that gathers more Mg. Binding energies in other hosts, and the charge levels, are unchecked."], "members": [{"member": "30° Shockley partial (Al core)", "r²SCAN": 0.15, "HSE06": 0.15, "dielectric-dependent r²SCAN hybrid": 0.15}, {"member": "30° Shockley partial (Sb core)", "r²SCAN": 0.2, "HSE06": 0.2, "dielectric-dependent r²SCAN hybrid": 0.21}, {"member": "90° Shockley partial (Al core; double period)", "r²SCAN": 0.19, "HSE06": 0.19, "dielectric-dependent r²SCAN hybrid": 0.2}, {"member": "90° Shockley partial (Sb core; double period)", "note": "Its Fermi level is 40% of the way up the gap.", "r²SCAN": 0.29, "HSE06": 0.29, "dielectric-dependent r²SCAN hybrid": 0.3}], "agreement": {"margin": 0.03, "all methods": {"on_each_member's_sign": {"agree": 4, "disagree": 0}, "on_each_pair's_order": {"agree": 5, "disagree": 0, "too_close_to_tell": 1}}, "HSE06 against r²SCAN": {"on_each_member's_sign": {"agree": 4, "disagree": 0}, "on_each_pair's_order": {"agree": 5, "disagree": 0, "too_close_to_tell": 1}, "mean_difference": 0.0, "mean_absolute_difference_as_percent_of_the_mean_size": 0.0, "mean_absolute_difference_in_changes_between_members_as_percent_of_their_mean_size": 0.0}, "dielectric-dependent r²SCAN hybrid against r²SCAN": {"on_each_member's_sign": {"agree": 4, "disagree": 0}, "on_each_pair's_order": {"agree": 5, "disagree": 0, "too_close_to_tell": 1}, "mean_difference": 0.0075, "mean_absolute_difference_as_percent_of_the_mean_size": 3.6, "mean_absolute_difference_in_changes_between_members_as_percent_of_their_mean_size": 7.0}}}]}